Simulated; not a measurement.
{"series": "A metal's adatom takes a ligand from the terrace and desorbs (the element that it takes: F; the atoms of that element that it already has: 1; its other ligands, which are O atoms: 2; the atoms of that element on the cell's terrace: 4)", "what_changes": "the metal and its face", "about": "These values are gathered from the members' own records, and the series may have further members that aren't given here. A pair of members is compared in the methods that have both. The methods disagree on it if two put it in opposite orders, each by more than any stated margin, and it's otherwise too close to tell if one is within that margin. Signs are counted likewise. A percentage is null where the mean size is within the margin. Agreement between methods doesn't show that they're right.", "quantities": [{"quantity": "the barrier to the ligand's uptake, from the lowest earlier minimum, in eV", "methods_and_checks": [{"for": ["Mo on Mo(110)", "Ru on Ru(0001)", "W on W(110)"], "about": "Plane-wave PAW DFT on slabs in the DFT code, with no zero-point terms. A learned potential proposed the structures, r²SCAN+rVV10 converged them, and any other method is a single point on those. This sort of step hasn't been checked against measurements. In a related check of 14 measured bonds of H, O, Cl and I atoms to metals, r²SCAN+rVV10 overbound by a mean 12% (28% in the four with a halogen), where RPBE erred by 5%. RPBE has no dispersion term, so can put a state that dispersion binds, as it does a large adsorbed molecule, far too high. The methods' agreement is therefore also counted without it. Each member's path starts from just one arrangement. So a difference of several tenths of an eV, or as much as a barrier itself, may only reflect the side from which the ligand comes, or a missed path."}, {"for": ["Ru on Ru(10-10)"], "about": "Plane-wave PAW DFT on slabs in the DFT code, with no zero-point terms. A learned potential proposed the structures, r²SCAN+rVV10 converged them, and any other method is a single point on those. This sort of step hasn't been checked against measurements. In a related check of 14 measured bonds of H, O, Cl and I atoms to metals, r²SCAN+rVV10 overbound by a mean 12% (28% in the four with a halogen), where RPBE erred by 5%. The methods' agreement is therefore also counted without them. Each member's path starts from just one arrangement. So a difference of several tenths of an eV, or as much as a barrier itself, may only reflect the side from which the ligand comes, or a missed path."}]}, {"quantity": "the reaction energy of the ligand's uptake, to the lowest adsorbed product found, in eV"}, {"quantity": "the desorption energy of the lowest adsorbed product found, in eV"}, {"quantity": "the reaction energy, to the product in the gas, in eV", "methods_and_checks": [{"for": ["Mo on Mo(110)", "Ru on Ru(0001)", "W on W(110)"], "about": "Plane-wave PAW DFT on slabs in the DFT code, with no zero-point terms. A learned potential proposed the structures, r²SCAN+rVV10 converged them, and any other method is a single point on those. This sort of step hasn't been checked against measurements. In a related check of 14 measured bonds of H, O, Cl and I atoms to metals, r²SCAN+rVV10 overbound by a mean 12% (28% in the four with a halogen), where RPBE erred by 5%. RPBE has no dispersion term, so can put a state that dispersion binds, as it does a large adsorbed molecule, far too high. The methods' agreement is therefore also counted without it."}, {"for": ["Ru on Ru(10-10)"], "about": "Plane-wave PAW DFT on slabs in the DFT code, with no zero-point terms. A learned potential proposed the structures, r²SCAN+rVV10 converged them, and any other method is a single point on those. This sort of step hasn't been checked against measurements. In a related check of 14 measured bonds of H, O, Cl and I atoms to metals, r²SCAN+rVV10 overbound by a mean 12% (28% in the four with a halogen), where RPBE erred by 5%. The methods' agreement is therefore also counted without them."}], "agreement": {"margin": 0.03, "rev-vdW-DF2 against r²SCAN+rVV10": {"on_each_pair's_order": {"agree": 6, "disagree": 0}, "mean_difference": -0.647, "mean_absolute_difference_as_percent_of_the_mean_size": 12.0}, "RPBE against r²SCAN+rVV10": {"on_each_pair's_order": {"agree": 6, "disagree": 0}, "mean_difference": -2.37, "mean_absolute_difference_as_percent_of_the_mean_size": 43.9}}}]}